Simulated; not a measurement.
{"material": "amorphous SrTiO₃", "defect": "In in place of Ti", "method": "These results are calculated by density functional theory, in the hybrid HSE06 unless a key names another functional. The film is modelled by 6 periodic cells, with no surface, which were chosen from 8 for a low energy and a wide gap. First the learned potential PET-MAD-S 1.6 quenched them from the melt at about 60 K/ps, with springs to keep hot anions from pairing. r²SCAN then aged each by keeping whichever of over 100 local disturbances lowered it, and r²SCAN+rVV10 relaxed it to zero stress. Plain r²SCAN then relaxed its atoms once more. Each site is a random Ti atom of a cell. The film only relaxes about the defect, and isn't melted or annealed with it, so an impurity that was there during growth may be bonded otherwise. Our plane-wave PAW DFT code relaxed each charge at fixed volume and spin, first in r²SCAN (500 eV) from distorted starts and from the neighbouring charges' structures, and then in HSE06 (450 eV) from the best of those, at Γ. Spin–orbit coupling and zero-point motion are left out. Charged cells have Kumagai and Oba's correction, and vertical levels that of Gake et al., both in our own code, with the film's dielectric constants from perturbation theory in r²SCAN, at Γ in one to three of its cells.", "known_error": "In our tests, mostly on vacancies, H and main-group guests in oxides and nitrides, a site's thermodynamic level in HSE06 moved by 0.05 eV in VASP at the same structures (root mean square), by 0.2 in a cell four times as large, and by 0.2 with 60% more starts, which moved a mean of six sites by 0.1. Most hardly moved, and a few by 1 eV or more. Those starts moved HSE06's vertical levels by 0.4 eV, and formation energies in both HSE06 and r²SCAN by 0.2, apart from two sites in Si₃N₄. Where we compared them, HSE06's gaps of such cells lay from about 1.5 eV under measured ones (SiO₂ and AlN) to about 1 over (Nb₂O₅), so whether a level near an edge is in a real film's gap isn't settled.", "check_against_measurements": "In HSE06, eleven vertical levels in amorphous oxides were 0.9 eV from measured absorption, photoemission and detrapping energies (root mean square), which misses our bar of 0.6, though an absorption also has the attraction that these leave out. The error in a change was 1.2 eV, against 2.1 for predicting none. HSE06's thermodynamic levels in two silicate glasses failed against redox potentials in melts: under 80% of pairs were in order, and changes were worse than predicting none. A melt compensates each charge and these cells don't, and the errors follow the defect's charge, by about 1 eV for each unit.", "definitions": "A level is the Fermi level at which two relaxed charges are equal in energy, whatever barrier lies between them. A vertical level keeps the atoms of its first charge, and has no attraction between electron and hole. Each method's edges are its own highest filled and lowest empty levels of the same cell with nothing added. They can be tail states, and they and the film's own traps can lie on the miscoordinated atoms that a fast quench leaves. U is the level at which a charge gains an electron less that at which it loses one. It is given only at sites where every carrier is on or beside the defect, and the spin on the In changes in both steps with no bond between anions made or broken, so its mean needn't be the difference of the mean levels. A carrier counts as spread if under about half of it lies in a sphere of 15 atoms' volume. So small a cell can't hold a shallow, hydrogen-like state. A state with no unpaired electron is spin-restricted. Each method has its own state of each charge, which is the lowest that it found, except that one with a spread carrier has to be 0.7 eV lower to count, and one with a carrier trapped elsewhere 0.5 eV. Charges that weren't tried can be lower, as the film itself can trap further carriers. A bond is any contact within 0.45 Å of the covalent radii's sum that no third atom bridges at over 80°. Formation energies have the Fermi level at the method's own valence edge, and exchange atoms with tetragonal In and ω-Ti. They leave out what the glass itself gained, where undoing the defect shows a gain. If the In held all the change, its formal valence would be the charge plus 4. An atom's spin or share is that in its Voronoi cell.", "charges_tried": ["0", "−1", "−2", "−3"], "site": "4 of 6", "place_angstrom": [7.35, 0.8, 6.34], "bonds_of_the_Ti_that_was_there_in_r2scan": "O at 1.82, O at 1.84, O at 1.85, O at 2.04, O at 2.13, O at 2.45 Å", "the_host_cells_atoms_by_number_of_bonds_in_r2scan": {"O": {"2": 1, "3": 5, "4": 33, "5": 22, "6": 2}, "Sr": {"6": 5, "7": 6, "8": 7, "9": 2, "11": 1}, "Ti": {"5": 8, "6": 13}}, "structure_before_relaxing_made_from_the_r2scan_host": {"lattice_angstrom": [[11.623, 0.086, 0.203], [0.08, 11.155, -0.234], [0.199, -0.234, 11.164]], "positions_angstrom": {"O1": [11.11, 8.14, 3.81], "O2": [3.4, 0.65, 3.55], "O3": [3.21, 3.46, 8.65], "O4": [3.97, 2.57, 1.75], "O5": [3.68, 6.94, 3.27], "O6": [11.49, 10.85, 5.06], "O7": [1.55, 6.43, 5.13], "O8": [6.95, 2.61, 6.33], "O9": [7.47, 6.14, 0.04], "O10": [7.49, 2.05, 10.64], "O11": [10.13, 10.28, 2.56], "O12": [7.24, 10.14, 2.81], "O13": [3.81, 10.5, 0.5], "O14": [6.5, 9.75, 10.36], "O15": [1.1, 6.54, 2.18], "O16": [7.29, 4.49, 8.95], "O17": [10.37, 5.46, 4.07], "O18": [10.84, 2.61, 5.48], "O19": [9.62, 5.87, 9.47], "O20": [6.92, 5.01, 4.86], "O21": [10.44, 7.16, 7.26], "O22": [8.85, 0.82, 4.83], "O23": [1.67, 3.46, 6.58], "O24": [8.97, 4.5, 6.59], "O25": [1.11, 10.82, 2.01], "O26": [4.11, 9.79, 8.97], "O27": [4.5, 1.27, 10.24], "O28": [3.69, 7.41, 7.59], "O29": [6.47, 0.23, 7.85], "O30": [5.44, 8.29, 1.17], "O31": [1.37, 2.44, 2.83], "O32": [5.07, 9.1, 5.41], "O33": [5.28, 3.84, 10.75], "O34": [1.53, -1.08, 10.09], "O35": [9.07, 6.86, 1.97], "O36": [2.56, 4.17, 11.43], "O37": [2.23, 0.94, 8.79], "O38": [6.06, 7.23, 9.67], "O39": [6.73, 4.07, 1.74], "O40": [2.04, 1.56, 0.28], "O41": [11.88, 12.34, 7.32], "O42": [1.95, 9.81, 7.21], "O43": [1.0, 7.49, 8.68], "O44": [10.41, 7.88, -0.2], "O45": [7.34, 1.69, 2.69], "O46": [6.11, 0.27, 5.12], "O47": [1.86, 9.1, 3.93], "O48": [3.98, 2.0, 6.27], "O49": [5.12, 4.59, 7.12], "O50": [0.36, 3.55, 9.21], "O51": [10.92, 9.75, 8.68], "O52": [8.57, 8.22, 9.12], "O53": [8.54, 11.24, 0.61], "O54": [9.89, 2.08, 2.1], "O55": [6.88, 7.75, 4.09], "O56": [3.34, 7.62, 10.31], "O57": [10.95, 5.43, 1.13], "O58": [10.36, 1.29, 10.52], "O59": [9.04, 1.12, 7.44], "O60": [7.16, 6.52, 7.28], "O61": [9.22, 3.81, 11.27], "O62": [7.91, 9.56, 5.97], "O63": [3.8, 4.24, 4.76], "Sr64": [2.61, 4.55, 2.73], "Sr65": [7.93, 8.8, 0.78], "Sr66": [4.36, 5.59, 9.25], "Sr67": [5.87, 0.79, 0.88], "Sr68": [6.24, 6.29, 2.4], "Sr69": [6.28, 8.84, 7.84], "Sr70": [0.44, 8.44, 6.09], "Sr71": [8.75, 7.08, 5.44], "Sr72": [4.78, 6.62, 5.5], "Sr73": [5.73, 2.47, 8.61], "Sr74": [0.3, 2.85, 11.68], "Sr75": [4.07, -0.26, 6.91], "Sr76": [9.58, 3.28, 8.81], "Sr77": [4.07, 9.48, 2.87], "Sr78": [11.09, 10.5, 0.31], "Sr79": [11.42, 5.0, 6.3], "Sr80": [5.34, 2.36, 4.06], "Sr81": [8.9, 3.42, 4.0], "Sr82": [13.21, 1.59, 5.3], "Sr83": [8.6, 10.82, 9.1], "Sr84": [1.09, 6.52, -0.32], "Ti85": [5.09, 8.64, 10.75], "Ti86": [7.66, 6.33, 9.13], "Ti87": [6.98, 4.16, 0.04], "Ti88": [10.41, 7.78, 8.99], "Ti89": [8.44, 0.3, 2.99], "Ti90": [7.17, 4.59, 6.58], "Ti91": [0.86, 10.81, 8.22], "Ti92": [10.32, 1.08, 6.12], "Ti93": [1.6, 2.68, 8.3], "Ti94": [11.67, 9.97, 3.46], "Ti95": [2.65, 8.35, 8.69], "Ti96": [6.72, 9.48, 4.64], "Ti97": [3.55, 3.05, 0.04], "Ti98": [3.61, 3.7, 6.47], "Ti99": [8.92, 1.93, 0.59], "Ti100": [10.75, 6.55, 2.76], "Ti101": [1.93, 7.31, 3.64], "Ti102": [9.43, 5.97, 0.23], "Ti103": [2.33, 1.12, 2.14], "Ti104": [3.28, 11.07, 10.12], "In105": [7.35, 0.8, 6.34]}}, "gap_in_hse06_ev": 4.8, "gap_in_r2scan_ev": 3.43, "levels": [{"charges": "0/−1", "above_valence_edge_in_hse06_ev": 1.21, "below_conduction_edge_in_hse06_ev": 3.59, "above_valence_edge_in_r2scan_ev": 0.61, "notes_on_hse06": ["Here the spin changes on the atoms beside the In, and hardly on the In itself."]}, {"charges": "−1/−2", "above_valence_edge_in_hse06_ev": 4.17, "below_conduction_edge_in_hse06_ev": 0.63, "above_valence_edge_in_r2scan_ev": 3.5, "notes_on_hse06": ["Here a carrier lies mainly on the film's atoms beyond the defect's first neighbours at charge −2, in a trap that the film has anyway or that the defect made."]}, {"charges": "−2/−3", "above_valence_edge_in_hse06_ev": 4.36, "below_conduction_edge_in_hse06_ev": 0.44, "above_valence_edge_in_r2scan_ev": 3.65, "notes_on_hse06": ["Here a carrier lies mainly on the film's atoms beyond the defect's first neighbours at charge −2 and −3, in a trap that the film has anyway or that the defect made."]}], "vertical_levels": [{"from_charge": "0", "to_charge": "−1", "above_valence_edge_in_hse06_ev": 2.95, "below_conduction_edge_in_hse06_ev": 1.85}, {"from_charge": "−1", "to_charge": "0", "above_valence_edge_in_hse06_ev": 0.05, "below_conduction_edge_in_hse06_ev": 4.74}], "states_in_hse06": [{"charge": "0", "unpaired_electrons": 1, "carriers": "on or beside the defect", "lowest_of_the_charges_tried_at_fermi_levels": "below 1.21 eV", "formation_energy_in_r2scan_ev": 7.27, "bonds_of_the_added_In": "O at 2.05, O at 2.11, O at 2.15, O at 2.16, O at 2.17, O at 2.44 Å", "atoms_with_most_spin": [{"atom": "O46", "spin": 0.6, "from_the_added_atom_angstrom": 2.2, "bonds": "Ti at 2.02, In at 2.17, Sr at 2.47, Sr at 2.95 Å"}, {"atom": "O12", "spin": 0.38, "from_the_added_atom_angstrom": 3.5, "bonds": "Ti at 1.99, Ti at 1.99, Sr at 2.47, Sr at 2.96 Å"}], "other_minima": [{"uncorrected_energy_over_this_in_hse06_ev": -0.21, "unpaired_electrons": 1, "carriers": "some trapped elsewhere in the film"}], "unpaired_electrons_tried_in_either_method": [1], "starts": {"HSE06": 3, "r²SCAN": 10}, "largest_force_ev_per_angstrom": 0.028, "relaxed_positions_of_atoms_that_moved_over_0.15_angstrom": {"O8": [6.88, 2.77, 6.16], "O12": [7.17, 10.43, 2.9], "O20": [6.82, 5.24, 4.87], "O22": [8.98, 0.92, 4.77], "O29": [6.34, 0.12, 7.88], "O32": [5.19, 8.93, 5.38], "O45": [7.33, 1.83, 2.78], "O46": [5.97, 0.12, 4.78], "O55": [7.22, 7.91, 3.7], "Sr65": [7.89, 8.84, 1.15], "Sr68": [6.09, 6.28, 2.5], "Sr72": [4.47, 6.55, 5.59], "Ti89": [8.57, 0.58, 2.93]}}, {"charge": "−1", "unpaired_electrons": 0, "lowest_of_the_charges_tried_at_fermi_levels": "above 1.21 eV and below 4.17 eV", "formation_energy_in_r2scan_ev": 7.88, "correction_included_in_hse06_ev": 0.06, "bonds_of_the_added_In": "O at 2.06, O at 2.10, O at 2.11, O at 2.17, O at 2.18, O at 2.43 Å", "unpaired_electrons_tried_in_either_method": [0], "starts": {"HSE06": 2, "r²SCAN": 8}, "largest_force_ev_per_angstrom": 0.014, "relaxed_positions_of_atoms_that_moved_over_0.15_angstrom": {"O8": [6.89, 2.73, 6.23], "O28": [3.57, 7.3, 7.64], "O29": [6.42, 0.15, 8.01], "O32": [5.11, 8.98, 5.62], "O46": [5.88, 0.1, 4.99]}}, {"charge": "−2", "unpaired_electrons": 1, "carriers": "some trapped elsewhere in the film", "lowest_of_the_charges_tried_at_fermi_levels": "above 4.17 eV and below 4.36 eV", "formation_energy_in_r2scan_ev": 11.38, "correction_included_in_hse06_ev": 0.26, "bonds_of_the_added_In": "O at 2.06, O at 2.10, O at 2.10, O at 2.17, O at 2.17, O at 2.43 Å", "atoms_with_most_spin": [{"atom": "Ti102", "spin": 0.81, "from_the_added_atom_angstrom": 7.5, "bonds": "O at 1.93, O at 1.96, O at 2.06, O at 2.08, O at 2.08, O at 2.27 Å"}], "other_minima": [{"uncorrected_energy_over_this_in_hse06_ev": 0.24, "unpaired_electrons": 1}], "unpaired_electrons_tried_in_either_method": [1], "starts": {"HSE06": 2, "r²SCAN": 11}, "largest_force_ev_per_angstrom": 0.041, "relaxed_positions_of_atoms_that_moved_over_0.15_angstrom": {"O8": [6.88, 2.73, 6.23], "O12": [7.39, 10.07, 2.85], "O29": [6.42, 0.15, 7.99], "O32": [5.12, 8.99, 5.62], "O46": [5.89, 0.1, 4.96]}}, {"charge": "−3", "unpaired_electrons": 2, "carriers": "some trapped elsewhere in the film", "lowest_of_the_charges_tried_at_fermi_levels": "above 4.36 eV", "formation_energy_in_r2scan_ev": 15.03, "correction_included_in_hse06_ev": 0.62, "bonds_of_the_added_In": "O at 2.06, O at 2.10, O at 2.12, O at 2.17, O at 2.18, O at 2.44 Å", "atoms_with_most_spin": [{"atom": "Ti86", "spin": 0.83, "from_the_added_atom_angstrom": 6.3, "bonds": "O at 1.96, O at 1.99, O at 2.10, O at 2.11, O at 2.13, O at 2.17 Å"}, {"atom": "Ti102", "spin": 0.82, "from_the_added_atom_angstrom": 7.5, "bonds": "O at 1.94, O at 1.94, O at 2.04, O at 2.08, O at 2.10, O at 2.29 Å"}], "other_minima": [{"uncorrected_energy_over_this_in_hse06_ev": 0.69, "unpaired_electrons": 0}], "unpaired_electrons_tried_in_either_method": [0, 2], "starts": {"HSE06": 2, "r²SCAN": 19}, "largest_force_ev_per_angstrom": 0.025, "relaxed_positions_of_atoms_that_moved_over_0.15_angstrom": {"O8": [6.88, 2.72, 6.22], "O12": [7.4, 10.06, 2.87], "O13": [3.69, 10.69, 0.61], "O28": [3.56, 7.3, 7.64], "O29": [6.43, 0.14, 7.99], "O32": [5.13, 8.99, 5.68], "O46": [5.87, 0.09, 4.97], "O55": [6.7, 7.75, 4.05]}}]}